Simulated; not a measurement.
{"formula": "La5Ge3", "space_group": "P6_3/mcm", "property": "relaxed structure and ground state", "method": {"name": "SCAN", "program": "VASP 6.6.1", "in_general": "The crystal is relaxed with density functional theory in VASP, a plane-wave PAW code, using SCAN, a meta-GGA functional, with spin. DFT starts from a learned potential's guess (PET-MAD or PET-OMat) where that lies near the starting structure, and from the starting structure too where the guess goes far. A few collinear magnetic orders are tried wherever a moment survives, and the relaxation keeps the starting symmetry unless such an order lowers it. All this is at 0 K, for perfectly ordered crystals, without zero-point energy, spin–orbit coupling, a Hubbard U or long-range dispersion forces. VASP gives the energies, forces and stresses, and our own optimiser moves the atoms and the cell, with the stress corrected for the finite cutoff."}, "structure": {"cell": {"a": 9.095, "c": 6.758}, "sites": [["La", "4d", "1/3", "2/3", 0], ["La", "6g", 0.2639, 0, 0.25], ["Ge", "6g", 0.6173, 0, 0.25]], "relaxed_in": "SCAN", "starting_structure": "a calculated one from the Materials Project", "before_relaxation": {"space_group": "P6_3/mcm", "cell": {"a": 9.016, "c": 6.963}, "sites": [["La", "4d", "1/3", "2/3", 0], ["La", "6g", 0.2494, 0, 0.25], ["Ge", "6g", 0.6082, 0, 0.25]]}}, "values": {"volume_Å3_per_atom": 30.26, "density_g_per_cm3": 6.26, "formation_energy_eV_per_atom": -0.792, "band_gap_eV": 0.0, "magnetic_order": "ferromagnetic", "net_spin_moment_μB_per_formula_unit": 2.9, "largest_atomic_spin_moment_μB": 0.32}, "notes_on_the_results": {"notes": ["Relaxed La₅Ge₃: space group P6_3/mcm, 16 atoms in the primitive cell, 30.26 Å³ per atom, 6.26 g/cm³", "Neighbours: La1 has 6 Ge at 3.30 Å and 8 La (2 at 3.38 and 6 at 3.79 Å). La2 has 5 Ge (2 at 3.09, 1 at 3.21 and 2 at 3.55 Å) and 4 La at 3.79 Å. Ge has 9 La at 3.09 to 3.55 Å. The shortest Ge–Ge distance is 4.00 Å.", "Formation energy: −0.792 eV per atom, from double hcp La (space group P6_3/mmc) and Ge (space group Fd-3m).", "Magnetism: ferromagnetic, with a net moment of 2.90 μB per formula unit (μ₀M = 0.140 T). The moments within atomic spheres, whose radii are about 0.4 of each atom's shortest bond and so grow with it, are La1 0.32, La2 0.22, Ge −0.11 μB.", "This is the lowest state found from nine collinear starts. On the structure relaxed from parallel spins, rougher runs with fewer k-points give the states these energies in meV per La, by the share of La1–La1 pairs that are opposed: parallel, 0; parallel (0.3 μB on only 2/5 of the La), +29; 1/3 at 5.25 Å (0.2 μB on only 1/5 of the La), +31; parallel (no moment on La), +36. With the full k-points, the best other state lies 33 meV per La higher. The list leaves out the state without moments, which lies at +51.", "Band gap (SCAN): none, so it is a metal. The density of states at the Fermi level, averaged over about 0.1 eV, is 0.47 per eV per atom. Its spin polarisation is 71%, in favour of the majority spin."]}, "run_times": {"this_calculation": ["VASP, SCAN single point, 2 runs (16 atoms, light settings): 12 min (80 k-points) and 22 min (12 k-points, spin-polarised) on 4 vCPUs (AMD EPYC).", "VASP, SCAN single point, 10 runs (spin-polarised): from 17 min (16 atoms, 80 k-points, light settings) to 3.6 h (32 atoms, 36 k-points, light settings) on 16 vCPUs, summing to 8.3 h.", "VASP, SCAN single point (32 atoms, 45 k-points, spin-polarised): 4.0 h on 32 vCPUs (AMD EPYC).", "The learned potential PET-OMat, finite-difference Hessian to precondition DFT's relaxation, 2 runs: 11 s (32 atoms) and 12 s (16 atoms) on 4 vCPUs (AMD EPYC).", "VASP, SCAN relaxation (16 atoms, 80 k-points, spin-polarised, 12 steps): 4.0 h on 16 vCPUs (AMD EPYC).", "VASP, SCAN relaxation, unfinished (32 atoms, 24 k-points, spin-polarised): 10 h on 32 vCPUs (AMD EPYC).", "VASP, SCAN single point with band energies (16 atoms, 150 k-points, bands at 35 k-points, spin-polarised): 2.9 h on 16 vCPUs (AMD EPYC).", "Together these used 691 vCPU-hours."]}}